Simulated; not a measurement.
{"reaction": "TaCpCl4 → TaCl4 + Cp", "what": "Loss of Cp from tetrachloro(cyclopentadienyl)tantalum as a radical, in the gas", "ligands": {"Cp": "cyclopentadienyl"}, "about": "Each species is calculated as one uncharged molecule in vacuum, in its lowest form found, whatever its form in a real solid, liquid or vapour. Molecules are chosen to fill series, and some have never been made.", "series": ["Loss of X from TaCl4X as a radical, in the gas"], "method": {"program": "The DFT code, in Gaussian basis sets, with all electrons and scalar relativity (X2C).", "structures": "Shapes, conformers and spins were searched with the learned potential OrbMol-v2. The lowest few of each spin were then relaxed in PBE0-D3(BJ), which also gave the harmonic vibrations. That used x2c-TZVPPall on C and H, and the energies' basis on other atoms.", "energies": "Single points on those structures, each with a search for lower electronic states, in x2c-TZVPPall (quadruple zeta from K on) with added diffuse functions, and with no counterpoise correction. Open shells are unrestricted, and so is a singlet where that lowers it. Each species has the spin that is lowest in ωB97M-V, which is the main method. ωB97M(2) is a double hybrid. Its second-order term can fail badly for a partly filled d shell, above all in the first row.", "CCSD(T)": "On restricted Hartree–Fock orbitals, in x2c-TZVPPall, plus MP2's change on going to x2c-QZVPPall with added diffuse functions. Hf to Hg instead have cc-pwCVTZ-PP and cc-pwCVQZ-PP, with core potentials. The valence is correlated, with any shells just under it, and the rest is frozen. It isn't extrapolated to a complete basis.", "thermal_terms": "An ideal gas at 1 bar, of rigid rotors with PBE0-D3(BJ)'s unscaled harmonic vibrations. The entropy of modes under about 100 cm⁻¹ is damped by Grimme's formula. Only one conformer counts, so entropies and free energies of floppy molecules are rough. All the methods share these terms, and the spin–orbit shift.", "charges_and_bond_orders": "Intrinsic charges and spin populations come from the DFT code's own form of intrinsic atomic orbitals, and bond orders are Wiberg–Mayer indices in similar orbitals.", "spin_orbit_coupling": "Its shift is that of self-consistent two-component PBE0, in a triple-zeta basis with spin–orbit core potentials on heavy atoms. A light degenerate radical has its first-order lowering instead, and a free F, Cl or Br atom has its hydride's shift plus that lowering (an atom's from the DFT code's built-in PBE atom)."}, "check_against_measurements": "This reaction counts as unchecked, as the check had too few cases like it. On 30 measured transition metals' bond enthalpies (nearly all to F, Cl or methyl, and none of them to Zr or Hf), ωB97M-V is off by a mean of 18 kJ/mol (4.8%), and passes the marks that were set beforehand.", "check_of_the_search": "Of 139 random reactions that were searched again, with 2.5 times the effort and other random starts, 0 of 263 species and 2 of 32 saddles came out over 4 kJ/mol lower. The largest fall in a barrier was 41 kJ/mol (13%). The reaction enthalpies moved by a mean of 0.1 kJ/mol (0.04%). That leaves out 1 whose repeat hadn't ended.", "products_less_reactants": {"enthalpy_at_298_K_kJ_per_mol": {"ωB97M-V": 274.1, "PBE0-D3(BJ)": 275.4, "r²SCAN-D4": 258.9, "ωB97M(2)": 302.6, "CCSD(T)": 287.5}, "agreement": "The 5 values agree on its sign. They span 44 kJ/mol, or 16% of ωB97M-V's.", "its_parts_kJ_per_mol": {"ωB97M-V electronic energy": 293.7, "spin–orbit shift": -3.3, "PBE0-D3(BJ) zero-point energy": -20.8, "heating to 298 K": 4.5}, "PBE0-D3(BJ)_entropy_at_298_K_J_per_mol_K": 208, "ωB97M-V_Gibbs_energy_at_1_bar_kJ_per_mol": {"298 K": 212, "500 K": 171, "700 K": 131}, "D3(BJ)_dispersion's_part_of_PBE0's_value_kJ_per_mol": 27.2}, "the_broken_bond_in_PBE0-D3(BJ)": {"ligand": "Cp", "binds": "by 5 of its 5 possible donor atoms", "distances_Å": {"Ta–C": [2.403, 2.403, 2.415, 2.416, 2.422]}, "sum_of_those_bonds'_orders": 1.51, "ligand's_intrinsic_charge_e": 0.02, "ligand's_Bader_charge_e": -0.18, "electronic_energy_to_part_the_unrelaxed_fragments_kJ_per_mol": 474, "their_relaxation_afterwards_kJ_per_mol": {"the rest": -160, "the ligand": -19}}, "ceilings_on_the_rate": {"method": "A rough ceiling, as no path was searched: the equilibrium constant, times the rate at which the two products would rejoin if every collision of hard spheres 5 Å across did so, and at most kT/h. A barrier to rejoining, a change of spin or the need to line up makes the real rate lower, perhaps by powers of ten. It's the forward rate alone, in the high-pressure limit, so a small molecule at a reactor's pressure can be far slower, and a surface far faster. The rates aren't checked against measurements, and an error of 10 kJ/mol changes one 8-fold at 300 °C. The methods share their entropies, whose error can be tenfold too, and isn't in the spread.", "200 °C": {"log10_of_the_rate_per_s": {"ωB97M-V": -9.8, "PBE0-D3(BJ)": -9.9, "r²SCAN-D4": -8.1, "ωB97M(2)": -12.9, "CCSD(T)": -11.2}, "spread_across_methods_in_powers_of_ten": 4.8, "in_ωB97M-V": {"set_by": "the products' parting", "ΔH_kJ_per_mol": 274, "log10_of_the_prefactor_of_exp(−ΔH/RT)_per_s": 20.4}}, "300 °C": {"log10_of_the_rate_per_s": {"ωB97M-V": -4.6, "PBE0-D3(BJ)": -4.7, "r²SCAN-D4": -3.2, "ωB97M(2)": -7.2, "CCSD(T)": -5.8}, "spread_across_methods_in_powers_of_ten": 4.0, "in_ωB97M-V": {"set_by": "the products' parting", "ΔH_kJ_per_mol": 273, "log10_of_the_prefactor_of_exp(−ΔH/RT)_per_s": 20.3}}, "400 °C": {"log10_of_the_rate_per_s": {"ωB97M-V": -1.0, "PBE0-D3(BJ)": -1.0, "r²SCAN-D4": 0.2, "ωB97M(2)": -3.2, "CCSD(T)": -2.0}, "spread_across_methods_in_powers_of_ten": 3.4, "in_ωB97M-V": {"set_by": "the products' parting", "ΔH_kJ_per_mol": 272, "log10_of_the_prefactor_of_exp(−ΔH/RT)_per_s": 20.2}}}, "species": [{"species": "TaCpCl4", "name": "tetrachloro(cyclopentadienyl)tantalum", "formula": "C5H5Cl4Ta", "spin": "singlet", "starts_relaxed": {"by the learned potential": 24, "by DFT, until clearly higher": 1}, "in_PBE0-D3(BJ)": {"bonds_to_the_centre": [{"ligand": "Cp", "count": 1, "binds": "by 5 of its 5 possible donor atoms", "distances_Å": {"Ta–C": [2.403, 2.403, 2.415, 2.416, 2.422]}, "sum_of_those_bonds'_orders": 1.51, "ligand's_intrinsic_charge_e": 0.02}, {"ligand": "Cl", "count": 4, "distances_Å": {"Ta–Cl": 2.348}, "bond_order": 0.89, "relaxed_force_constant_N_per_m": 176, "ligand's_intrinsic_charge_e": -0.34}], "angles_degrees": {"Cl–Ta–Cl": [84, 142], "Cl–Ta–Cp": [108, 109]}, "centre's_charge_e": {"intrinsic": 1.33, "Bader": 2.49}, "dipole_moment_D": 5.74, "highest_filled_level_eV": -7.91, "orbital_gap_eV": 4.54, "zero_point_energy_kJ_per_mol": 238.8, "entropy_at_298_K_J_per_mol_K": 460, "strongest_harmonic_infrared_bands_[cm⁻¹,km/mol]": [[160, 26], [346, 223], [377, 25], [873, 140], [1488, 19]], "atoms_Å": "Ta 0.000 0.000 0.000; C 1.737 1.504 0.747; C 0.959 1.187 1.881; C 1.105 -0.194 2.138; C 1.972 -0.730 1.162; C 2.363 0.319 0.301; H 1.796 2.468 0.270; H 0.325 1.868 2.424; H 0.597 -0.751 2.908; H 2.231 -1.771 1.049; H 2.973 0.219 -0.582; Cl 0.683 -1.563 -1.614; Cl 0.019 1.497 -1.808; Cl -1.859 1.252 0.696; Cl -1.196 -1.814 0.887"}}, {"species": "TaCl4", "name": "tantalum tetrachloride", "formula": "Cl4Ta", "spin": "doublet", "⟨S²⟩_in_ωB97M-V": 0.752, "starts_relaxed": {"by the learned potential": 16, "by DFT, until clearly higher": 5}, "in_PBE0-D3(BJ)": {"bonds_to_the_centre": [{"ligand": "Cl", "count": 4, "distances_Å": {"Ta–Cl": 2.266}, "bond_order": 1.06, "relaxed_force_constant_N_per_m": 278, "ligand's_intrinsic_charge_e": -0.29}], "angles_degrees": {"Cl–Ta–Cl": [103, 124]}, "centre's_charge_e": {"intrinsic": 1.15, "Bader": 2.23}, "centre's_intrinsic_spin_population": 0.91, "dipole_moment_D": 0.0, "highest_filled_level_eV": -5.84, "orbital_gap_eV": 2.72, "zero_point_energy_kJ_per_mol": 12.6, "entropy_at_298_K_J_per_mol_K": 382, "strongest_harmonic_infrared_bands_[cm⁻¹,km/mol]": [[107, 7], [392, 58], [406, 204]], "atoms_Å": "Ta 0.000 0.000 0.000; Cl 0.661 -1.938 -0.971; Cl 1.082 1.975 -0.246; Cl 0.254 -0.437 2.209; Cl -1.998 0.399 -0.992"}}, {"species": "Cp", "name": "cyclopentadienyl radical", "formula": "C5H5", "smiles": "[CH]1C=CC=C1", "spin": "doublet", "⟨S²⟩_in_ωB97M-V": 0.767}], "run_times": ["search over shapes, conformers and spins, with the learned potential OrbMol-v2, 3 runs (5 to 15 atoms): 20 to 55 s each on 4 vCPUs (AMD EPYC).", "PBE0-D3(BJ) relaxations and vibrations, in the DFT code (15 atoms): 528 s on 8 vCPUs (AMD EPYC).", "single points in four functionals, with PBE0's charges and bond orders, in the DFT code (15 atoms): 239 s on 8 vCPUs (AMD EPYC).", "PBE0-D3(BJ) relaxations and vibrations, in the DFT code, 2 runs (5 to 10 atoms): 28 to 1,761 s each on 4 vCPUs (AMD EPYC).", "single points in four functionals, with PBE0's charges and bond orders, in the DFT code, 2 runs (5 to 10 atoms): 54 to 140 s each on 4 vCPUs (AMD EPYC).", "PBE0 single points without and with spin–orbit coupling, in the DFT code (15 atoms): 37 s on 8 vCPUs (AMD EPYC).", "CCSD(T) in a triple-zeta basis, and MP2 in a quadruple-zeta one, in the DFT code (15 atoms): 695 s on 32 vCPUs (Intel Xeon).", "PBE0 single points without and with spin–orbit coupling, in the DFT code, 2 runs (5 to 10 atoms): 14 to 47 s each on 4 vCPUs (AMD EPYC).", "CCSD(T) in a triple-zeta basis, and MP2 in a quadruple-zeta one, in the DFT code (5 atoms): 214 s on 16 vCPUs (AMD EPYC).", "CCSD(T) in a triple-zeta basis, and MP2 in a quadruple-zeta one, in the DFT code (10 atoms): 66 s on 8 vCPUs (AMD EPYC).", "PBE0-D3(BJ) single points of the two unrelaxed fragments, in the DFT code (5 atoms): 22 s on 8 vCPUs (AMD EPYC)."]}